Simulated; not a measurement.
{"formula": "Ba5Re3O15Cl", "space_group": "P6_3cm", "property": "Bader charges", "method": {"name": "r²SCAN, with Bader's analysis of the density", "program": "our DFT code", "known_error": "In our tests on over 100 crystals, our DFT code's and VASP's mean charges of an element differed by 0.01 e in the median, and by about 0.3 e at most, in perchlorates, where our DFT code's match a calculation with all the electrons."}, "notes": ["Sites are numbered by element in the order of the structure's list, and are given only where an element's atoms differ by 0.05 e or more.", "A Bader charge is not an oxidation state: in a salt it's usually smaller, and in an alloy it also counts how the atoms share the space.", "Our own script averages the atoms' charges, and gives any maximum of the density on a bond between two like atoms of a non-metal or metalloid to those atoms.", "The values leave out spin–orbit coupling.", "The remaining notes are on the crystal's structure and ground state.", "The gap in r²SCAN is typically 20 to 30% too narrow, by our tests."], "values": {"mean_charges_e": {"Ba": 1.67, "Re": 2.97, "O": -1.1, "Cl": -0.83}, "charges_of_unlike_sites_e": {"O1": -0.98, "O2": -1.15, "O3": -1.11}, "mean_basin_volumes_Å3": {"Ba": 23.7, "Re": 10.4, "O": 14.8, "Cl": 34.0}}, "structure": {"cell": {"a": 10.963, "c": 7.811}, "sites": [["Ba", "4b", "1/3", "2/3", 0], ["Ba", "6c", 0.2632, 0, 0.2396], ["Re", "6c", 0.3916, 0, 0.7946], ["O", "6c", 0.2965, 0, 0.6165], ["O", "12d", 0.1304, 0.5527, 0.2551], ["O", "12d", 0.1316, 0.3897, 0.9353], ["Cl", "2a", 0, 0, 0.4565]], "relaxed_in": "r²SCAN", "starting_structure": "a calculated one from the Materials Project"}, "ground_state": {"method": "r²SCAN", "program": "our DFT code", "energy_above_hull_meV_per_atom": 0, "magnetic_order": "none"}, "run_times": {"this_property": ["Our DFT code, r²SCAN single point with Bader charges (48 atoms, 80 k-points): 66 s on 16 vCPUs (Intel Xeon)."]}}